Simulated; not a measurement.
{"formula": "SrIrAl4Si2", "space_group": "P4/mmm", "property": "relaxed structure and formation energy", "method": {"name": "r²SCAN", "program": "dft", "known_error": "On alloys and other crystals with few anions or none in our tests, it missed measured formation enthalpies by 0.05 eV per atom and volumes by 1.5% on average. Its competing phases and elements may have used one too. Put on one zero, their energies agreed within 0.13 meV per atom in nine of ten, but about one magnetic run in fifty ended in another state."}, "notes": ["A learned potential took the relaxation's first steps, and DFT finished it. No distortion of lower symmetry was looked for, except any that an order of spins or orbitals brings, so the crystal may be unstable against one.", "The values with spin–orbit coupling rest on a further run, with no atom moved. All the others leave it out.", "The hull is built from a list of measured and predicted phases of these elements, in the same method. Most of those were relaxed by a learned potential and then loosely by DFT, which in a few left the potential's cell as it was.", "In our tests the cohesive energies of 22 transition metals missed by 0.4 eV per atom on average, and a compound carries its elements' errors in proportion.", "The states at the Fermi level are averaged over about 0.1 eV.", "The formation energy is relative to fcc Sr (ferromagnetic in r²SCAN, unlike the real metal; the moments lower that metal by about 8 meV per Sr atom), fcc Ir, fcc Al and diamond Si.", "Our list of phases has no other structure of this formula, so none was compared."], "structure": {"cell": {"a": 4.215, "c": 8.328}, "sites": [["Sr", "1a", 0, 0, 0], ["Ir", "1b", 0, 0, 0.5], ["Al", "4i", 0, 0.5, 0.3342], ["Si", "2h", 0.5, 0.5, 0.1439]], "relaxed_in": "r²SCAN", "before_relaxation": {"source": "a calculated one, made by putting other elements into a structure from the Materials Project or the Crystallography Open Database and relaxing it with the learned potential PET-OMat", "space_group": "P4/mmm", "cell": {"a": 4.256, "c": 8.357}, "sites": [["Sr", "1a", 0, 0, 0], ["Ir", "1b", 0, 0, 0.5], ["Al", "4i", 0, 0.5, 0.3345], ["Si", "2h", 0.5, 0.5, 0.1446]]}}, "values": {"formation_energy_eV_per_atom": -0.611, "energy_above_hull_meV_per_atom": 0, "cohesive_energy_eV_per_atom": 4.69, "band_gap_eV": 0.0, "states_at_fermi_level_per_eV_per_atom": 0.22, "unenhanced_sommerfeld_coefficient_mJ_per_K2_per_mol_of_atoms": 0.51, "density_g_per_cm3": 4.98, "volume_Å3_per_atom": 18.49, "magnetic_order": "none", "formation_energy_with_spin_orbit_eV_per_atom": -0.608, "band_gap_with_spin_orbit_eV": 0.0, "states_at_fermi_level_with_spin_orbit_per_eV_per_atom": 0.2, "dimensions_of_bonding": 3, "is_polar": false, "nearest_neighbours_Å": {"Si–Si": 2.4, "Ir–Al": 2.52, "Sr–Si": 3.21}, "neighbours": {"Sr": "8 Si at 3.21 Å and 8 Al at 3.49 Å", "Ir": "8 Al at 2.52 Å [cube]", "Al": "2 Ir at 2.52 Å, 2 Si at 2.64 Å, 5 Al (1 at 2.76 and 4 at 2.98 Å) and 2 Sr at 3.49 Å", "Si": "1 Si at 2.40 Å, 4 Al at 2.64 Å and 4 Sr at 3.21 Å"}, "lowest_mixture_of_other_formulas": [{"formula": "Ir8Al21", "space_group": "I4_1/a", "share_of_atoms": 0.453, "formation_energy_eV_per_atom": -0.795, "structure_is_by_analogy": true}, {"formula": "SrAl2Si2", "space_group": "P-3m1", "share_of_atoms": 0.43, "formation_energy_eV_per_atom": -0.357, "structure_is_from": "the Materials Project"}, {"formula": "SrSi2", "space_group": "P4_132", "share_of_atoms": 0.117, "formation_energy_eV_per_atom": -0.424, "structure_is_from": "the Materials Project"}], "energy_above_that_mixture_meV_per_atom": -47}, "notes_on_the_results": {"notes": ["The relaxed crystal is itself among the listed phases, one from our own calculations.", "No moments survive from a start with parallel spins."]}, "run_times": {"relaxation_and_ground_state": ["The learned potential PET-MAD, first guess at the structure, which DFT may not use (8 atoms): 9 s on 4 vCPUs (Intel Xeon).", "r²SCAN single point, 4 runs (8 atoms): from 6 s (216 k-points, light settings) to 13 s (576 k-points) on 4 vCPUs (AMD EPYC), summing to 39 s.", "r²SCAN relaxation (8 atoms, 294 k-points, 6 steps): 14 s on 4 vCPUs (AMD EPYC).", "r²SCAN single point with band energies (8 atoms, 294 k-points, bands at 158 k-points): 12 s on 4 vCPUs (AMD EPYC).", "r²SCAN single point with density of states (8 atoms, 128 k-points, 1,024-point k-mesh for the density of states): 15 s on 4 vCPUs (AMD EPYC).", "r²SCAN+SOC single point with density of states (8 atoms, 128 k-points, 1,024-point k-mesh for the density of states): 8 s on 16 vCPUs (AMD EPYC).", "Together these used 8.1 vCPU-minutes."]}}